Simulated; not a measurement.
{"formula": "Sr5Si6", "space_group": "Cmmm", "property": "optical response and colour of a metal", "method": {"name": "r²SCAN", "program": "dft", "known_error": "In our tests on 21 metals, its reflectance near 633 nm missed the measured one by 4 percentage points in the median, but by 19 to 28 in copper, TiN and AuAl₂, and in an earlier test by 38 in VN."}, "notes": ["The spectrum is that of independent particles, without local fields or spin–orbit coupling. The free electrons' damping isn't calculated, but taken as 0.1 eV. The transitions between bands are smeared by 0.1 eV, and their lifetimes, which would smooth peaks and dips, are left out.", "A reflectance is a flat surface's at normal incidence, and the colour is that of its mirror reflection in daylight. They and ε are means over polarisations. The film is free-standing and has that mean ε, and the sunlight is AM1.5G. The sphere is far smaller than the wavelength, and a value for a range is a mean over photon energy. The dip is the lowest clear local minimum from 390 to 750 nm, and its place is only rough.", "The lowest plasmon is taken as the first energy at which ε₁ rises through zero with an ε₂ under 2, or under 5 if that zero is sharp. The strongest peak of energy loss can lie far higher. Over 8 eV ε₁ often grazes zero, so the plasmon can be many eV wide, and another zero could have counted. Its energy hasn't been tested against measurement."], "values": {"unscreened_plasma_energy_of_free_electrons_eV": 2.66, "least_unscreened_plasma_energy_over_polarisations_eV": 1.48, "polarisation_of_plasmon_and_onset": "along a", "lowest_plasmon_eV": 12.49, "interband_onset_eV": null, "reflectance_percent": {"450 nm": 38, "550 nm": 31, "633 nm": 28, "650 nm": 28}, "permittivity_at_633_nm": {"ε1": 6.2, "ε2": 6.3}, "dip_in_reflectance": {"wavelength_nm": 730, "reflectance_percent": 26}, "interband_ε2": {"0.5 eV": 21, "0.75 eV": 16, "1 eV": 21, "1.25 eV": 11, "1.5 eV": 6.8, "2 eV": 6.1, "3 eV": 12, "5 eV": 7.8}, "colour_CIELAB": {"L*": 62, "a*": 0, "b*": -9, "C*": 9}, "sunlight_absorbed_by_an_opaque_piece_percent": 60, "daylight_through_a_10_nm_film_percent": 48, "width_of_hyperbolic_range_eV": 0.0, "absorption_of_a_small_sphere_in_water_um2_per_um3": {"400 to 700 nm": 10, "700 to 1350 nm": 11}, "mean_interband_ε2_from_800_to_2500_nm": 15}, "structure": {"cell": {"a": 4.03, "b": 29.849, "c": 4.807}, "sites": [["Sr", "2a", 0, 0, 0], ["Sr", "4i", 0, 0.3869, 0], ["Sr", "4j", 0, 0.197, 0.5], ["Si", "4i", 0, 0.2742, 0], ["Si", "4j", 0, 0.0853, 0.5], ["Si", "4j", 0, 0.4594, 0.5]], "relaxed_in": "r²SCAN", "starting_structure": "a calculated one from the Alexandria database"}, "ground_state": {"method": "r²SCAN", "program": "dft", "energy_above_hull_meV_per_atom": 10, "magnetic_order": "none"}, "notes_on_the_results": {"notes": ["The free electrons' plasma energy is 2.66 eV (3.9 along a, 1.5 along b and 1.9 along c). The plasmon is given for light polarised along a, where the crystal conducts best. That polarisation's ε₁ first rises through zero at 1.35 eV, but with an ε₂ of 7.7 that is too damped to count as a plasmon. The lowest zero that is sharp, or has little loss, is the plasmon at 12.49 eV.", "Up to 8 eV, the mean ε₂ of the transitions between bands has local peaks of 22 at 0.9 eV and 15 at 3.3 eV. For light polarised along a, the ε₂ of the transitions between bands is already over 1 at 0.3 eV, the lowest energy that is looked at, so no onset is given. A clear window, in which it stays under 1 just above the plasmon, is looked for only where the plasmon lies under 5 eV.", "At 633 nm, by axis, ε is 6.9 + 8.2i along a, 6.5 + 6.5i along b and 5.1 + 4.2i along c. Depending on the polarisation, it reflects 33% along a, 29% along b and 22% along c, a contrast of 11 points.", "Between 0.5 and 5 eV, a small sphere of it in water absorbs with its most prominent peak at 1.45 eV, where its cross-section for each volume is 16 μm² per μm³ and ε is 0.23 + 5.8i for the polarisation that absorbs most. By 5 eV that cross-section has risen further, to 66. The sphere's plasmon needs ε₁ near −3.5 and a small ε₂.", "From 3.31 eV to 4.98 eV, ε₁ is negative for one polarisation and positive for another, and that is the widest of several such stretches. But to count as hyperbolic it has to be larger in size than ε₂ in both, and no such range is 0.05 eV wide. Within that stretch it comes nearest at 3.82 eV, where ε is −5.0 + 13i along a, 0.00 + 14i along b and 5.1 + 12i along c."]}, "run_times": {"this_property": ["r²SCAN single point with independent-particle optics (11 atoms, 405 k-points, 144 bands, k·p interpolation between the k-points): 43 s on 16 vCPUs (AMD EPYC)."]}}